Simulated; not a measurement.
{"formula": "La2Pt3Al4Si2", "space_group": "Cmmm", "property": "relaxed structure and formation energy", "method": {"name": "r²SCAN", "program": "dft", "known_error": "On alloys and other crystals with few anions or none in our tests, it missed measured formation enthalpies by 0.05 eV per atom and volumes by 1.5% on average. Its competing phases and elements may have used any of our builds. Put on one zero, their energies agreed within 0.13 meV per atom in nine of ten, but about one magnetic run in fifty ended in another state."}, "notes": ["A learned potential took the relaxation's first steps, and DFT finished it. No distortion of lower symmetry was looked for, except any that an order of spins or orbitals brings, so the crystal may be unstable against one.", "The values with spin–orbit coupling rest on a further run, with no atom moved. All the others leave it out.", "The hull is built from a list of measured and predicted phases of these elements, in the same method. Most of those were relaxed by a learned potential and then loosely by DFT, which in a few left the potential's cell as it was.", "In our tests the cohesive energies of 22 transition metals missed by 0.4 eV per atom on average, and a compound carries its elements' errors in proportion.", "The states at the Fermi level are averaged over about 0.1 eV.", "A label such as Pt1 counts that element's sites, in the structure's order.", "The formation energy is relative to double hcp La, fcc Pt, fcc Al and diamond Si.", "Our list of phases has no other structure of this formula, so none was compared."], "values": {"formation_energy_eV_per_atom": -1.083, "energy_above_hull_meV_per_atom": 18, "cohesive_energy_eV_per_atom": 5.5, "band_gap_eV": 0.0, "states_at_fermi_level_per_eV_per_atom": 0.43, "unenhanced_sommerfeld_coefficient_mJ_per_K2_per_mol_of_atoms": 1.02, "density_g_per_cm3": 7.96, "volume_Å3_per_atom": 19.49, "magnetic_order": "none", "formation_energy_with_spin_orbit_eV_per_atom": -1.078, "band_gap_with_spin_orbit_eV": 0.0, "states_at_fermi_level_with_spin_orbit_per_eV_per_atom": 0.45, "dimensions_of_bonding": 3, "is_polar": false, "nearest_neighbours_Å": {"Pt–Si": 2.43, "Pt–Al": 2.54, "La–Si": 3.21}, "neighbours": {"La": "6 Si (4 at 3.21 and 2 at 3.26 Å), 4 Pt at 3.25 Å and 4 Al (2 at 3.44 and 2 at 3.49 Å)", "Pt1": "8 Al (4 at 2.54 and 4 at 2.57 Å) [cube]", "Pt2": "1 Si at 2.43 Å, 4 Al (2 at 2.57 and 2 at 2.59 Å) and 4 La at 3.25 Å", "Al1": "4 Pt (2 at 2.54 and 2 at 2.59 Å), 5 Al (1 at 2.90 and 4 at 2.99 Å) and 2 La at 3.44 Å", "Al2": "4 Pt at 2.57 Å, 5 Al (1 at 2.85 and 4 at 2.99 Å) and 2 La at 3.49 Å", "Si": "1 Pt at 2.43 Å, 2 Si at 2.46 Å and 6 La (4 at 3.21 and 2 at 3.26 Å)"}, "lowest_mixture_of_other_formulas": [{"formula": "LaPt3Al5", "space_group": "Pnma", "share_of_atoms": 0.511, "formation_energy_eV_per_atom": -1.117, "structure_is_by_analogy": true}, {"formula": "La2PtSi3", "space_group": "P6/mmm", "share_of_atoms": 0.341, "formation_energy_eV_per_atom": -1.102, "structure_is_from": "our own calculations"}, {"formula": "LaPt2Al4Si", "space_group": "P4/nmm", "share_of_atoms": 0.091, "formation_energy_eV_per_atom": -1.025, "structure_is_by_analogy": true}, {"formula": "Pt2Al3", "space_group": "P-3m1", "share_of_atoms": 0.057, "formation_energy_eV_per_atom": -1.083, "structure_is_from": "the Materials Project"}], "energy_above_that_mixture_meV_per_atom": 18}, "structure": {"cell": {"a": 4.18, "b": 23.97, "c": 4.28}, "sites": [["La", "4i", 0, 0.1744, 0], ["Pt", "2a", 0, 0, 0], ["Pt", "4j", 0, 0.3785, 0.5], ["Al", "4i", 0, 0.4395, 0], ["Al", "4j", 0, 0.0594, 0.5], ["Si", "4j", 0, 0.277, 0.5]], "relaxed_in": "r²SCAN", "before_relaxation": {"source": "a calculated one, made by putting other elements into a structure from the Materials Project or the Crystallography Open Database and relaxing it with the learned potential PET-OMat", "space_group": "Cmmm", "cell": {"a": 4.202, "b": 23.968, "c": 4.302}, "sites": [["La", "4i", 0, 0.175, 0], ["Pt", "2a", 0, 0, 0], ["Pt", "4j", 0, 0.3788, 0.5], ["Al", "4i", 0, 0.4386, 0], ["Al", "4j", 0, 0.06, 0.5], ["Si", "4j", 0, 0.2775, 0.5]]}}, "notes_on_the_results": {"notes": ["No lower state came from starting with parallel spins."]}, "run_times": {"relaxation_and_ground_state": ["The learned potential PET-MAD, first guess at the structure, which DFT may not use (11 atoms): 11 s on 4 vCPUs (Intel Xeon).", "r²SCAN single point, 4 runs (11 atoms): from 14 s (60 k-points, spin-polarised) to 25 s (160 k-points, spin-polarised, light settings) on 4 vCPUs (AMD EPYC), summing to 77 s.", "r²SCAN single point (11 atoms, 480 k-points): 10 s on 16 vCPUs (AMD EPYC).", "r²SCAN relaxation, 2 runs (11 atoms): 14 s (243 k-points, 5 steps) and 16 s (480 k-points, 4 steps) on 16 vCPUs (AMD EPYC).", "r²SCAN single point with band energies (11 atoms, 200 k-points, bands at 254 k-points): 14 s on 16 vCPUs (AMD EPYC).", "r²SCAN single point with density of states (11 atoms, 100 k-points, 800-point k-mesh for the density of states): 11 s on 16 vCPUs (AMD EPYC).", "r²SCAN+SOC single point with density of states (11 atoms, 100 k-points, 800-point k-mesh for the density of states): 28 s on 16 vCPUs (AMD EPYC).", "Together these used 31 vCPU-minutes."]}}